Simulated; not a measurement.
{"formula": "AcAu2In2", "space_group": "I4/mmm", "property": "Bader charges", "method": {"name": "r²SCAN, with Bader's analysis of the density", "program": "our DFT code", "known_error": "In our tests on over 100 crystals, our DFT code's and VASP's mean charges of an element differed by 0.01 e in the median, and by about 0.3 e at most, in perchlorates, where our DFT code's match a calculation with all the electrons."}, "notes": ["A Bader charge is not an oxidation state: in a salt it's usually smaller, and in an alloy it also counts how the atoms share the space.", "Our own script averages the atoms' charges, and gives any maximum of the density on a bond between two like atoms of a non-metal or metalloid to those atoms.", "Electrons between the atoms, as in an electride, count as an atom's unless the density has a maximum there.", "The values leave out spin–orbit coupling."], "values": {"mean_charges_e": {"Ac": 1.83, "Au": -1.2, "In": 0.28}, "mean_basin_volumes_Å3": {"Ac": 26.4, "Au": 27.4, "In": 21.8}}, "structure": {"cell": {"a": 4.465, "c": 12.537}, "sites": [["Ac", "2a", 0, 0, 0], ["Au", "4e", 0, 0, 0.3901], ["In", "4d", 0, 0.5, 0.25]], "relaxed_in": "r²SCAN", "starting_structure": "a calculated one from the Alexandria database"}, "ground_state": {"method": "r²SCAN", "program": "our DFT code", "energy_above_hull_meV_per_atom": 0, "magnetic_order": "none"}, "run_times": {"this_property": ["Our DFT code, r²SCAN single point with Bader charges (5 atoms, 800 k-points): 25 s on 4 vCPUs (Intel Xeon)."]}}